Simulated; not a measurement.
{"formula": "ZrMnNi", "space_group": "Amm2", "property": "relaxed structure and formation energy", "method": {"name": "r²SCAN", "program": "dft", "known_error": "On magnetic metals in our tests, it missed measured formation enthalpies by 0.08 eV per atom and volumes by 2% on average. Its competing phases and elements may have used any of our builds. Put on one zero, their energies agreed within 0.13 meV per atom in nine of ten, but about one magnetic run in fifty ended in another state."}, "notes": ["A learned potential took the relaxation's first steps, and DFT finished it. No distortion of lower symmetry was looked for, except any that an order of spins or orbitals brings, so the crystal may be unstable against one.", "The hull is built from a list of measured and predicted phases of these elements, in the same method. Most of those were relaxed by a learned potential and then loosely by DFT, which in a few left the potential's cell as it was.", "In our tests the cohesive energies of 22 transition metals missed by 0.4 eV per atom on average, and a compound carries its elements' errors in proportion.", "The states at the Fermi level are averaged over about 0.1 eV.", "A label such as Zr1 counts that element's sites, in the structure's order.", "The relaxed crystal is itself among the listed phases, one from the Materials Project.", "r²SCAN can give a metal moments that are too large, or that the real one lacks, and can choose the wrong order.", "r²SCAN's large moments on Mn made several metals' volumes over 5% too large in our tests."], "structure": {"cell": {"a": 8.221, "b": 5.125, "c": 8.672}, "sites": [["Zr", "4c", 0.1899, 0, 0], ["Zr", "4c", 0.3158, 0, 0.3326], ["Mn", "4c", 0.2632, 0, 0.6655], ["Mn", "4d", 0, 0.2472, 0.2579], ["Ni", "2a", 0, 0, 0.5084], ["Ni", "2b", 0.5, 0, 0.8398], ["Ni", "4e", 0.5, 0.2593, 0.5816]], "relaxed_in": "r²SCAN", "before_relaxation": {"source": "a calculated one from the Materials Project", "space_group": "Amm2", "cell": {"a": 8.055, "b": 4.866, "c": 8.745}, "sites": [["Zr", "4c", 0.1881, 0, 0], ["Zr", "4c", 0.3105, 0, 0.329], ["Mn", "4c", 0.2444, 0, 0.6694], ["Mn", "4d", 0, 0.2472, 0.2455], ["Ni", "2a", 0, 0, 0.4934], ["Ni", "2b", 0.5, 0, 0.8305], ["Ni", "4e", 0.5, 0.2498, 0.5828]]}}, "values": {"formation_energy_eV_per_atom": -0.296, "energy_above_hull_meV_per_atom": 29, "cohesive_energy_eV_per_atom": 4.82, "band_gap_eV": 0.0, "states_at_fermi_level_per_eV_per_atom": 0.61, "unenhanced_sommerfeld_coefficient_mJ_per_K2_per_mol_of_atoms": 1.44, "density_g_per_cm3": 7.45, "volume_Å3_per_atom": 15.22, "magnetic_order": "ferrimagnetic", "kind_of_order_is_decided_in_this_method": true, "net_moment_μB_per_formula_unit": 2.59, "dimensions_of_bonding": 3, "is_polar": true, "nearest_neighbours_Å": {"Ni–Ni": 2.43, "Mn–Ni": 2.46, "Zr–Ni": 2.9, "Zr–Mn": 2.92}, "neighbours": {"Zr1": "5 Ni (1 at 2.90, 2 at 2.92 and 2 at 3.00 Å), 7 Mn at 2.92 to 3.01 Å and 4 Zr (1 at 3.06 and 3 at 3.12 Å)", "Zr2": "5 Mn (1 at 2.92, 2 at 2.96 and 2 at 2.98 Å), 7 Ni at 2.92 to 3.01 Å and 4 Zr (1 at 3.03, 1 at 3.06 and 2 at 3.12 Å)", "Mn1": "4 Ni (1 at 2.46, 2 at 2.47 and 1 at 2.56 Å), 2 Mn at 2.65 Å and 6 Zr at 2.92 to 3.00 Å [icosahedron]", "Mn2": "2 Ni at 2.52 Å, 4 Mn (1 at 2.53, 1 at 2.59 and 2 at 2.65 Å) and 6 Zr (2 at 2.92, 2 at 2.96 and 2 at 3.01 Å) [icosahedron]", "Ni1": "6 Mn (4 at 2.52 and 2 at 2.56 Å) and 6 Zr (4 at 3.00 and 2 at 3.01 Å) [icosahedron]", "Ni2 and Ni3": "4 Ni at 2.43 to 2.66 Å, 2 Mn at 2.46 to 2.47 Å and 6 Zr at 2.90 to 2.98 Å [icosahedron]"}, "lowest_mixture_of_other_formulas": [{"formula": "ZrNi", "space_group": "Cmcm", "share_of_atoms": 0.444, "formation_energy_eV_per_atom": -0.456, "structure_is_from": "the Materials Project"}, {"formula": "ZrMn2", "space_group": "P6_3/mmc", "share_of_atoms": 0.333, "formation_energy_eV_per_atom": -0.171, "structure_is_from": "the Materials Project"}, {"formula": "MnNi", "space_group": "Pm-3m", "share_of_atoms": 0.222, "formation_energy_eV_per_atom": -0.292, "structure_is_from": "the Materials Project"}], "energy_above_that_mixture_meV_per_atom": 29}, "notes_on_the_results": {"notes": ["The formation energy is relative to ω-Zr (lower in r²SCAN than its usual form), antiferromagnetic δ-Mn (lower in r²SCAN than its usual form) and ferromagnetic fcc Ni.", "Another structure of this formula, one from the Materials Project in space group Imma, lies 24 meV per atom below the crystal. That structure has a formation energy of −0.320 eV per atom and 15.2 Å³ per atom, and is listed with 6 atoms in its primitive cell. On its own mesh of k-points, that structure's gap is zero in r²SCAN."]}, "run_times": {"relaxation_and_ground_state": ["The learned potential PET-OMat, first guess at the structure, which DFT may not use (12 atoms): 7 s on 4 vCPUs (AMD EPYC).", "r²SCAN single point, 2 runs (12 atoms, spin-polarised): 42 s (75 k-points) and 3.3 min (256 k-points, light settings) on 4 vCPUs.", "r²SCAN relaxation, 3 runs (spin-polarised): from 35 s (12 atoms, 256 k-points, 7 steps) to 2.6 min (24 atoms, 120 k-points, 8 steps) on 16 vCPUs (AMD EPYC), summing to 4.8 min.", "r²SCAN relaxation (24 atoms, 120 k-points, spin-polarised, 6 steps): 19 min on 4 vCPUs (AMD EPYC 7R43).", "r²SCAN single point, 13 runs (spin-polarised): from 29 s (12 atoms, 256 k-points, light settings) to 4.9 min (24 atoms, 300 k-points) on 4 vCPUs, summing to 23 min.", "r²SCAN single point, 5 runs (24 atoms, spin-polarised): from 31 s (128 k-points, light settings) to 1.9 min (240 k-points) on 16 vCPUs (AMD EPYC), summing to 4.5 min.", "r²SCAN single point (24 atoms, 128 k-points, spin-polarised, light settings): 5 s on one H100 GPU.", "r²SCAN single point with band energies (12 atoms, 500 k-points, bands at 200 k-points, spin-polarised): 4.2 min on 4 vCPUs (Intel Xeon 6975P-C).", "Together these used 5.9 vCPU-hours and 5 s of an H100."]}}